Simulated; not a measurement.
{"formula": "Lu2CoGe2", "space_group": "C2/m", "property": "magnetic ground state among collinear orders", "method": {"name": "r²SCAN", "program": "dft", "known_error": "On metals of V to Ni other than oxides and halides in our tests, it told rightly whether a magnet has a net moment or is an antiferromagnet in 82 of 96, made strong magnets' net moments 14% too large on average, and gave moments to 13 of 22 that have no magnetic order. Its competing phases and elements may have used any of our builds. Put on one zero, their energies agreed within 0.13 meV per atom in nine of ten, but about one magnetic run in fifty ended in another state."}, "notes": ["The moments are spins alone, and a site's is that within a sphere whose radius is about 0.4 of its atom's shortest bond.", "r²SCAN puts the magnetic metals Cr, Fe and Co too low in energy beside many of their compounds, so one that has been made can seem unstable, most of all where that element is among its competing phases.", "Plain r²SCAN's moments in the antiferromagnetic metals that we tested were about right where the measured ones are large, but 1 to 2 μB too high where those are about 2 μB or less. Plain r²SCAN also gives moments, small or large, to many metals that have no magnetic order."], "caution": "Some of these results are doubtful; see the notes after them.", "values": {"magnetic_order": "antiferromagnetic", "kind_of_order_is_decided_in_this_method": false, "net_moment_μB_per_formula_unit": 0.0, "site_moments_μB": {"Co": [0.39, -0.39]}, "list_of_orders": [{"order": "the ground state's order (spins opposed in all of the Co–Co pairs at 3.58 Å, none at 4.96 Å and none at 6.22 Å)", "energy_meV_per_magnetic_atom": -1.9}, {"order": "spins opposed in half of the Co–Co pairs at 3.58 Å, all at 4.96 Å and all at 6.22 Å", "energy_meV_per_magnetic_atom": -0.9}, {"order": "spins opposed in all of the Co–Co pairs at 3.58 Å, none at 4.96 Å and all at 6.22 Å", "energy_meV_per_magnetic_atom": -0.6}, {"order": "spins opposed in half of the Co–Co pairs at 3.58 Å, none at 4.96 Å and all at 6.22 Å", "energy_meV_per_magnetic_atom": -0.5}, {"order": "no moments", "energy_meV_per_magnetic_atom": 0}]}, "structure": {"cell": {"a": 10.125, "b": 4.11, "c": 9.916, "beta": 117.24}, "sites": [["Lu", "4i", 0.0065, 0, 0.3331], ["Lu", "4i", 0.1888, 0, 0.116], ["Co", "4i", 0.2736, 0, 0.6572], ["Ge", "4i", 0.3444, 0, 0.4394], ["Ge", "4i", 0.4837, 0, 0.1215]], "relaxed_in": "r²SCAN", "starting_structure": "a calculated one from the Materials Project"}, "ground_state": {"method": "r²SCAN", "program": "dft", "energy_above_hull_meV_per_atom": 12}, "notes_on_the_results": {"notes": ["By their coarse meshes of k-points, the list's energies can be several meV off.", "The magnetic order is undecided, since the lowest states are too close to rank with confidence. The values are for one of them. Spins are opposed in all of the Co–Co pairs at 3.58 Å and in none at 4.11 Å. The spins form alternating (1 0 −2) layers, 2.5 Å apart. DFT often gives a metal weak moments that the real one lacks, so this one's may not be real.", "This is the lowest state found from 14 collinear starts. The list's distances and energies, per Co, are from rougher runs with fewer k-points, on the structure relaxed from parallel spins. With the full k-points, and relaxed only where that promised a gain, this state lies 0.8 meV per Co below the state without moments. Relaxing this order promised next to no gain, so its structure is the one to which the parallel start relaxed."]}}